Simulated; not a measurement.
{"formula": "Y2PdZn3", "space_group": "Pmm2", "property": "optical response and colour of a metal", "method": {"name": "r²SCAN", "program": "dft", "known_error": "In our tests on 21 metals, its reflectance near 633 nm missed the measured one by 4 percentage points in the median, but by 19 to 28 in copper, TiN and AuAl₂, and in an earlier test by 38 in VN."}, "notes": ["The spectrum is that of independent particles, without local fields or spin–orbit coupling. The free electrons' damping isn't calculated, but taken as 0.1 eV. The transitions between bands are smeared by 0.1 eV, and their lifetimes, which would smooth peaks and dips, are left out.", "A reflectance is a flat surface's at normal incidence, and the colour is that of its mirror reflection in daylight. They and ε are means over polarisations. The film is free-standing and has that mean ε, and the sunlight is AM1.5G. The sphere is far smaller than the wavelength, and a value for a range is a mean over photon energy.", "The lowest plasmon is taken as the first energy at which ε₁ rises through zero with an ε₂ under 2, or under 5 if that zero is sharp. The strongest peak of energy loss can lie far higher. Over 8 eV ε₁ often grazes zero, so the plasmon can be many eV wide, and another zero could have counted. Its energy hasn't been tested against measurement."], "structure": {"cell": {"a": 3.586, "b": 4.391, "c": 7.624}, "sites": [["Y", "1a", 0, 0, 0], ["Y", "1b", 0, 0.5, 0.4745], ["Pd", "1c", 0.5, 0, 0.3232], ["Zn", "1c", 0.5, 0, 0.6622], ["Zn", "1d", 0.5, 0.5, 0.1456], ["Zn", "1d", 0.5, 0.5, 0.8167]], "relaxed_in": "r²SCAN", "starting_structure": "a calculated one from the Alexandria database"}, "values": {"unscreened_plasma_energy_of_free_electrons_eV": 4.61, "least_unscreened_plasma_energy_over_polarisations_eV": 4.23, "polarisation_of_plasmon_and_onset": "along a", "lowest_plasmon_eV": 12.59, "interband_onset_eV": null, "reflectance_percent": {"450 nm": 49, "550 nm": 72, "633 nm": 74, "650 nm": 73}, "permittivity_at_633_nm": {"ε1": -13, "ε2": 12}, "interband_ε2": {"0.5 eV": 107, "0.75 eV": 68, "1 eV": 39, "1.25 eV": 24, "1.5 eV": 17, "2 eV": 11, "3 eV": 4.6, "5 eV": 7.2}, "plasmonic_quality_−ε1/ε2_at_633_nm": 1.1, "colour_CIELAB": {"L*": 87, "a*": -4, "b*": 20, "C*": 20}, "sunlight_absorbed_by_an_opaque_piece_percent": 30, "daylight_through_a_10_nm_film_percent": 42, "width_of_hyperbolic_range_eV": 0.0, "absorption_of_a_small_sphere_in_water_um2_per_um3": {"400 to 700 nm": 35, "700 to 1350 nm": 4.1}, "mean_interband_ε2_from_800_to_2500_nm": 46}, "ground_state": {"method": "r²SCAN", "program": "dft", "energy_above_hull_meV_per_atom": 34, "magnetic_order": "none"}, "notes_on_the_results": {"notes": ["The free electrons' plasma energy is 4.61 eV (5.1 along a, 4.2 along b and 4.4 along c). The plasmon is given for light polarised along a, where the crystal conducts best. With the transitions between bands, the lowest plasmon lies at 12.59 eV, where that polarisation's ε₁ rises through zero and ε₂, with the free electrons' part, is 0.71.", "Up to 8 eV, the mean ε₂ of the transitions between bands has a local peak of 8.2 at 4.3 eV. For light polarised along a, the ε₂ of the transitions between bands is already over 1 at 0.3 eV, the lowest energy that is looked at, so no onset is given. A clear window, in which it stays under 1 just above the plasmon, is looked for only where the plasmon lies under 5 eV.", "At 633 nm, depending on the polarisation, it reflects 69% along a, 76% along b and 76% along c, a contrast of 7 points.", "Between 0.5 and 5 eV, a small sphere of it in water absorbs with its most prominent peak at 2.76 eV, where its cross-section for each volume is 59 μm² per μm³ and ε is −2.9 + 4.2i for the polarisation that absorbs most. The sphere's plasmon needs ε₁ near −3.5 and a small ε₂.", "From 2.97 eV to 4.52 eV, ε₁ is negative for one polarisation and positive for another, and that is the widest of several such stretches. But to count as hyperbolic it has to be larger in size than ε₂ in both, and no such range is 0.05 eV wide. Within that stretch it comes nearest at 3.15 eV, where ε is −1.5 + 6.1i along a, 0.15 + 4.2i along b and 1.2 + 4.7i along c."]}, "run_times": {"this_property": ["r²SCAN single point with independent-particle optics (6 atoms, 500 k-points, 92 bands, k·p interpolation between the k-points): 96 s on 4 vCPUs (AMD EPYC)."]}}